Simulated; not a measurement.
{"formula": "Ca2NiAu3Ga4", "space_group": "P-4m2", "property": "relaxed structure and formation energy", "method": {"name": "r²SCAN", "program": "our DFT code", "known_error": "On alloys and other crystals with few anions or none in our tests, it missed measured formation enthalpies by 0.05 eV per atom and volumes by 1.5% on average. Its competing phases and elements may have used any of our builds. Put on one zero, their energies agreed within 0.13 meV per atom in nine of ten, but about one magnetic run in fifty ended in another state."}, "notes": ["A learned potential took the relaxation's first steps, and DFT finished it. No distortion of lower symmetry was looked for, except any that an order of spins or orbitals brings, so the crystal may be unstable against one.", "The values with spin–orbit coupling rest on a further run, with no atom moved. All the others leave it out. In our tests on six compounds, our DFT code and VASP differed by 0.01 eV per atom on average in the coupling's effect on the formation energy.", "The hull is built from a list of measured and predicted phases of these elements, in the same method. Most of those were relaxed by a learned potential and then loosely by DFT, which in a few left the potential's cell as it was.", "In our tests the cohesive energies of 22 transition metals missed by 0.4 eV per atom on average, and a compound carries its elements' errors in proportion.", "The states at the Fermi level are averaged over about 0.1 eV.", "A label such as Au1 counts that element's sites, in the structure's order.", "The formation energy is relative to fcc Ca, ferromagnetic fcc Ni, fcc Au and α-Ga.", "Our list of phases has no other structure of this formula, so none was compared."], "structure": {"cell": {"a": 4.207, "c": 10.883}, "sites": [["Ca", "2g", 0, 0.5, 0.2434], ["Ni", "1a", 0, 0, 0], ["Au", "1b", 0.5, 0.5, 0], ["Au", "2g", 0, 0.5, 0.644], ["Ga", "1c", 0.5, 0.5, 0.5], ["Ga", "1d", 0, 0, 0.5], ["Ga", "2g", 0, 0.5, 0.877]], "relaxed_in": "r²SCAN", "before_relaxation": {"source": "a calculated one from the Alexandria database", "space_group": "P-4m2", "cell": {"a": 4.181, "c": 11.392}, "sites": [["Ca", "2g", 0, 0.5, 0.2409], ["Ni", "1a", 0, 0, 0], ["Au", "1b", 0.5, 0.5, 0], ["Au", "2g", 0, 0.5, 0.6488], ["Ga", "1c", 0.5, 0.5, 0.5], ["Ga", "1d", 0, 0, 0.5], ["Ga", "2g", 0, 0.5, 0.8742]]}}, "values": {"formation_energy_eV_per_atom": -0.557, "energy_above_hull_meV_per_atom": 69, "cohesive_energy_eV_per_atom": 3.6, "band_gap_eV": 0.0, "states_at_fermi_level_per_eV_per_atom": 0.42, "unenhanced_sommerfeld_coefficient_mJ_per_K2_per_mol_of_atoms": 0.99, "density_g_per_cm3": 8.7, "volume_Å3_per_atom": 19.26, "magnetic_order": "none", "formation_energy_with_spin_orbit_eV_per_atom": -0.577, "band_gap_with_spin_orbit_eV": 0.0, "states_at_fermi_level_with_spin_orbit_per_eV_per_atom": 0.43, "dimensions_of_bonding": 3, "is_polar": false, "nearest_neighbours_Å": {"Au–Ga": 2.49, "Ni–Ga": 2.49, "Ca–Au": 3.22}, "neighbours": {"Ca": "6 Au (4 at 3.22 and 2 at 3.38 Å), 8 Ga (4 at 3.25 and 4 at 3.50 Å) and 2 Ni at 3.38 Å", "Ni": "4 Ga at 2.49 Å, 4 Au at 2.97 Å and 4 Ca at 3.38 Å [distorted cuboctahedron]", "Au1": "4 Ga at 2.49 Å, 4 Ni at 2.97 Å and 4 Ca at 3.38 Å [distorted cuboctahedron]", "Au2": "5 Ga (1 at 2.54 and 4 at 2.62 Å) and 4 Ca at 3.22 Å", "Ga1 and Ga2": "4 Au at 2.62 Å, 4 Ga at 2.97 Å and 4 Ca at 3.50 Å [distorted cuboctahedron]", "Ga3": "2 Ni at 2.49 Å, 3 Au (2 at 2.49 and 1 at 2.54 Å) and 4 Ca at 3.25 Å"}, "lowest_mixture_of_other_formulas": [{"formula": "Ca3Au4Ga4", "space_group": "Immm", "share_of_atoms": 0.55, "formation_energy_eV_per_atom": -0.697, "structure_is_from": "Alexandria"}, {"formula": "Ni2Ga3", "space_group": "P-3m1", "share_of_atoms": 0.25, "formation_energy_eV_per_atom": -0.426, "structure_is_from": "the Materials Project"}, {"formula": "CaAu2Ga", "space_group": "Pnma", "share_of_atoms": 0.2, "formation_energy_eV_per_atom": -0.683, "structure_is_from": "OQMD"}], "energy_above_that_mixture_meV_per_atom": 69}, "notes_on_the_results": {"notes": ["No lower state came from starting with parallel or opposed spins."]}, "run_times": {"relaxation_and_ground_state": ["The learned potential PET-OMat, first guess at the structure, which DFT may not use (10 atoms): 12 s on 4 vCPUs (AMD EPYC).", "Our DFT code, r²SCAN single point, 8 runs (10 atoms): from 14 s (200 k-points, light settings) to 27 s (196 k-points, spin-polarised, light settings) on 4 vCPUs (AMD EPYC), summing to 2.7 min.", "Our DFT code, r²SCAN single point, 3 runs (20 atoms, spin-polarised, light settings): from 22 s (100 k-points) to 33 s (128 k-points) on 16 vCPUs (AMD EPYC), summing to 78 s.", "Our DFT code, r²SCAN relaxation (10 atoms, 196 k-points, 5 steps): 31 s on 4 vCPUs (AMD EPYC).", "Our DFT code, r²SCAN relaxation (10 atoms, 432 k-points, 5 steps): 15 s on 16 vCPUs (AMD EPYC).", "Our DFT code, r²SCAN single point with band energies (10 atoms, 256 k-points, bands at 115 k-points): 15 s on 16 vCPUs (AMD EPYC).", "Our DFT code, r²SCAN single point with density of states (10 atoms, 147 k-points, 1,176-point k-mesh for the density of states): 16 s on 16 vCPUs (AMD EPYC).", "Our DFT code, r²SCAN+SOC single point with density of states (10 atoms, 147 k-points, 1,176-point k-mesh for the density of states): 37 s on 16 vCPUs (AMD EPYC).", "Together these used 57 vCPU-minutes."]}}